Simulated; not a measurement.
{"formula": "Rb2CeThSe4", "space_group": "P2/m", "property": "relaxed structure and formation energy", "method": {"name": "r²SCAN+rVV10", "program": "our DFT code"}, "notes": ["A learned potential took the relaxation's first steps, and DFT finished it. No distortion of lower symmetry was looked for, except any that an order of spins or orbitals brings, so the crystal may be unstable against one.", "The values with spin–orbit coupling rest on a further run, with no atom moved and the spins started along c. All the others leave it out. In our tests on ThN and ThTe, the coupling raised the formation energy by 0.01 eV per atom in our DFT code, but by 0.06 and 0.03 in VASP.", "The hull is built from a list of measured and predicted phases of these elements, in the same method. Most of those were relaxed by a learned potential and then loosely by DFT, which in a few left the potential's cell as it was.", "In our tests the cohesive energies of Th to Cm missed by up to 1 eV per atom.", "The states at the Fermi level are averaged over about 0.1 eV.", "A label such as Rb1 counts that element's sites, in the structure's order.", "The formation energy is relative to bcc Rb, fcc Ce, fcc Th and trigonal Se.", "Our list of phases has no other structure of this formula, so none was compared.", "r²SCAN leaves the 4f electron of trivalent Ce at the Fermi level, which can make an insulator a metal. A partly filled 4f shell has several states in r²SCAN, and a calculation can end in one that is up to 0.1 eV per atom above the lowest.", "Thorium has no stable isotope, so this crystal is radioactive.", "r²SCAN+rVV10 can give a metal moments that are too large, or that the real one lacks, and can choose the wrong order.", "The moment on Ce is the spin alone, without the orbital moment, which opposes the spin and is usually larger."], "caution": "Some of these results are doubtful; see the notes after them.", "values": {"formation_energy_eV_per_atom": -1.886, "energy_above_hull_meV_per_atom": 32, "cohesive_energy_eV_per_atom": 4.78, "band_gap_eV": 0.0, "states_at_fermi_level_per_eV_per_atom": 0.67, "unenhanced_sommerfeld_coefficient_mJ_per_K2_per_mol_of_atoms": 1.58, "density_g_per_cm3": 5.54, "volume_Å3_per_atom": 32.18, "magnetic_order": "antiferromagnetic", "kind_of_order_is_decided_in_this_method": false, "net_moment_μB_per_formula_unit": 0.0, "formation_energy_with_spin_orbit_eV_per_atom": -1.884, "band_gap_with_spin_orbit_eV": 0.0, "states_at_fermi_level_with_spin_orbit_per_eV_per_atom": 0.67, "dimensions_of_bonding": 3, "is_polar": false, "nearest_neighbours_Å": {"Th–Se": 2.94, "Ce–Se": 3.01, "Rb–Se": 3.38}, "neighbours": {"Rb1": "6 Se (4 at 3.43 and 2 at 3.46 Å) [RbSe₆ octahedron, angles 78 to 102°]", "Rb2": "6 Se (2 at 3.38 and 4 at 3.40 Å) [RbSe₆ octahedron, angles 78 to 102°]", "Ce": "6 Se (4 at 3.01 and 2 at 3.02 Å) [CeSe₆ octahedron, angles 86 to 94°]", "Th": "6 Se (2 at 2.94 and 4 at 2.97 Å) [ThSe₆ octahedron, angles 87 to 93°]", "Se1": "1 Th at 2.94 Å, 2 Ce at 3.01 Å and 3 Rb (2 at 3.40 and 1 at 3.46 Å)", "Se2": "2 Th at 2.97 Å, 1 Ce at 3.02 Å and 3 Rb (1 at 3.38 and 2 at 3.43 Å)"}, "lowest_mixture_of_other_formulas": [{"formula": "RbCeSe2", "space_group": "R-3m", "share_of_atoms": 0.5, "formation_energy_eV_per_atom": -2.017, "structure_is_from": "the Materials Project"}, {"formula": "Rb2ThSe3", "space_group": "C2/m", "share_of_atoms": 0.25, "formation_energy_eV_per_atom": -1.828, "structure_is_from": "Alexandria"}, {"formula": "RbTh2Se3", "space_group": "P6_3/mmc", "share_of_atoms": 0.25, "formation_energy_eV_per_atom": -1.811, "structure_is_by_analogy": true}], "energy_above_that_mixture_meV_per_atom": 32}, "structure": {"cell": {"a": 7.506, "b": 4.318, "c": 8.322, "beta": 107.37}, "sites": [["Rb", "1a", 0, 0, 0], ["Rb", "1e", 0.5, 0.5, 0], ["Ce", "1f", 0, 0.5, 0.5], ["Th", "1g", 0.5, 0, 0.5], ["Se", "2m", 0.243, 0, 0.7067], ["Se", "2n", 0.2699, 0.5, 0.2931]], "relaxed_in": "r²SCAN+rVV10", "before_relaxation": {"source": "a calculated one from the Alexandria database", "space_group": "P2/m", "cell": {"a": 7.531, "b": 4.345, "c": 8.455, "beta": 107.21}, "sites": [["Rb", "1a", 0, 0, 0], ["Rb", "1e", 0.5, 0.5, 0], ["Ce", "1f", 0, 0.5, 0.5], ["Th", "1g", 0.5, 0, 0.5], ["Se", "2m", 0.2406, 0, 0.7033], ["Se", "2n", 0.2706, 0.5, 0.2967]]}}, "notes_on_the_results": {"notes": ["Through its 6 Se, Ce shares edges with 2 Ce and 4 Th. Through its 6 Se, Th shares edges with 4 Ce and 2 Th. That count leaves out Rb.", "The magnetic order is undecided, since the lowest states are too close to rank with confidence."], "on_the_method": {"known_error": "On compounds with a large volume per atom in our tests, it missed measured formation enthalpies by 0.06 eV per atom and volumes by 1.7% on average. Its competing phases and elements may have used any of our builds. Put on one zero, their energies agreed within 0.13 meV per atom in nine of ten, but about one magnetic run in fifty ended in another state."}}, "run_times": {"relaxation_and_ground_state": ["The learned potential PET-MAD, first guess at the structure, which DFT may not use (8 atoms): 9 s on 4 vCPUs (Intel Xeon).", "Our DFT code, r²SCAN+rVV10 single point (8 atoms, 36 k-points, spin-polarised): 41 s on 4 vCPUs (AMD EPYC).", "Our DFT code, r²SCAN+rVV10 single point, 16 runs (spin-polarised): from 15 s (8 atoms, 180 k-points, light settings) to 4.5 min (16 atoms, 168 k-points) on 16 vCPUs, summing to 19 min.", "Our DFT code, r²SCAN+rVV10 relaxation (8 atoms, 144 k-points, spin-polarised, 6 steps): 2.8 min on 16 vCPUs (Intel Xeon).", "Our DFT code, r²SCAN+rVV10 single point (8 atoms, 168 k-points, light settings): 21 s on 4 vCPUs (Intel Xeon).", "Our DFT code, r²SCAN+rVV10 single point with band energies (16 atoms, 168 k-points, bands at 157 k-points, spin-polarised): 4.7 min on 16 vCPUs (Intel Xeon).", "Our DFT code, r²SCAN+rVV10 single point with density of states (16 atoms, 40 k-points, 320-point k-mesh for the density of states, spin-polarised): 3.5 min on 16 vCPUs (Intel Xeon).", "Our DFT code, r²SCAN+rVV10+SOC single point with density of states (16 atoms, 40 k-points, 320-point k-mesh for the density of states): 23 min on 16 vCPUs (Intel Xeon).", "Together these used 14 vCPU-hours."]}}